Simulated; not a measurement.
{"material": "Ba₀.₅Pb₀.₅Ti₀.₅Ge₀.₅O₃/SrSn₀.₅Ti₀.₅O₃ on SrSn₀.₅Ti₀.₅O₃(001)", "family": "junctions of perovskite oxides", "design": {"substrate": "SrSn0.5Ti0.5O3", "face": "001", "first": "Ba0.5Pb0.5Ti0.5Ge0.5O3", "second": "SrSn0.5Ti0.5O3"}, "junction": "Ba₀.₅Pb₀.₅Ti₀.₅Ge₀.₅O₃/SrSn₀.₅Ti₀.₅O₃ on SrSn₀.₅Ti₀.₅O₃(001)", "structure": "perovskite", "substrate": "SrSn₀.₅Ti₀.₅O₃", "face": "(001)", "method": {"program": "dft", "version": "0.2.0 for most permittivities and relaxations of superlattices", "settings": "PAW at 520 eV. Each layer is relaxed in r²SCAN as a strained bulk crystal. Its band edges are those of a dielectric-dependent hybrid, which is PBE0 with its share of exact exchange set once to the inverse of the layer's electronic permittivity in r²SCAN. r²SCAN adds the shifts from a finer k-mesh and from spin–orbit coupling. The potentials at the atoms of an r²SCAN superlattice line up the two layers, whose middles are held while the interfaces relax, and the barriers are the mean of its two interfaces'."}, "check_against_measurements": {"summary": "The barrier for holes was compared with five measured junctions (Schafranek et al., 2011; Treske et al., 2015; Baniecki et al., 2017; Kim et al., 2019; Hoffmann et al., 2026), which are too few for a verdict. Two of the five are photoemission values that their authors think 0.3 and 0.4 eV too small, and two more junctions were left out since laboratories disagree. Its mean error was 0.58 eV in a value, more than the measured values' mean size of 0.34 eV, and 0.43 eV in a change between two junctions, which beats predicting no change (0.73 eV) only through one of the five. Two barriers calculated as 1.1 eV were measured as 0.16 and 0.30 eV, and one calculated as −0.54 eV as 0.15 eV. HSE06, which hadn't been chosen beforehand, did better on the same five, with 0.37 eV in a value and 0.16 eV in a change. The barrier for electrons did worse than predicting no change, with a mean error of 1.2 eV on six junctions, whose values were derived from valence offsets and gaps, or from tunnelling fits that their authors call underestimates (Kim et al., 2017 and 2019; Cho et al., 2021). Alloys and the gaps are unchecked.", "properties": {"barrier for holes": {"bar": "missed, with too few cases, an error in a change of 0.43 eV, against a bar of 0.35 and 0.73 for predicting no change, and an error in a value of 0.58 eV, against a bar of 0.17", "least_change_taken_as_resolved": "0.75 eV"}}, "failed": {"barrier for electrons": "an error in a change of 0.83 eV, against a bar of 0.13 and 0.27 for predicting no change"}}, "warnings": "An alloy is one small ordered cell, the interfaces are undoped, and the atoms don't vibrate. Whether a layer could be grown, or would relax its strain, separate or take another structure, is untested. Each bulk layer keeps a centre of inversion, so a ferroelectric is calculated unpolarised. The superlattice's free planes can polarise. In five junctions with a titanate, barring their moves in the plane changed the r²SCAN line-up by up to 0.05 eV. Relaxed in the DFT code's r²SCAN, eleven alloys' lattice constants lay from 0.1% below to 0.8% above the interpolated ones, so an alloy's strains can be out by that much. Two B cations in equal amounts are in rock-salt order, whose gap may be far from a random alloy's. The layers share an AO plane at one interface and a BO₂ plane at the other, and the barriers are the mean of the two. Those planes leave no charge even where the cations' valences differ, so any electron gas is left out.", "definitions": "The barrier for electrons is the second layer's conduction edge less the first's, and that for holes is the first's valence edge less the second's. Of the four methods, the last is the result, and the only one that the check against measurements speaks of. The substrate only sets the lattice in the plane. Strain is positive under tension, against a lattice that in an alloy is interpolated linearly between calculated ones.", "barriers_from_the_first_layer_into_the_second_eV": {"r²SCAN": {"electrons": 0.599, "holes": 0.565}, "HSE06": {"electrons": 0.546, "holes": 0.84}, "dielectric-dependent hybrid": {"electrons": 0.702, "holes": 1.054}, "that hybrid with spin–orbit coupling": {"electrons": 0.732, "holes": 1.065}}, "calculated_alignment": "straddling (type I)", "layers": [{"material": "Ba₀.₅Pb₀.₅Ti₀.₅Ge₀.₅O₃", "is_an_ordered_model_of_an_alloy": true, "strains_along_the_cell_vectors_in_the_plane_percent": [1.39, 1.39], "principal_strains_in_the_plane_percent": [1.39, 1.39], "strain_along_the_growth_percent": -1.38, "mean_bonds_A": {"Ti–O": 1.999, "Ge–O": 1.941}, "mean_B_O_B_angles_degrees": {"in the plane": 179.0, "across the plane": 180.0}, "electronic_permittivity_r2scan": 5.84, "share_of_exact_exchange": 0.171, "orbitals_of_the_edges_r2scan": {"valence": {"O 2p": 0.719, "Pb 6s": 0.277}, "conduction": {"O 2s": 0.009, "O 2p": 0.071, "Ti 3d": 0.865, "Pb 6p": 0.054}}, "gap_eV": {"r²SCAN": 2.488, "HSE06": 3.402, "dielectric-dependent hybrid": 3.495, "that hybrid with spin–orbit coupling": 3.453}, "structure_before_relaxing_A": {"symbols": ["O", "O", "O", "O", "O", "O", "O", "O", "O", "O", "O", "O", "Ti", "Ge", "Ge", "Ti", "Ba", "Pb", "Ba", "Pb"], "cell": [[5.623, 0.0, 0.0], [0.0, 5.623, 0.0], [0.0, 0.0, 7.779374]], "positions": [[1.265175, 1.546325, -0.194465], [4.076675, 1.265175, 0.194465], [1.546325, 4.357825, -0.194465], [4.357825, 4.076675, 0.194465], [0.281178, 0.0, 1.944844], [2.530322, 2.8115, 1.944844], [1.265175, 1.546325, 4.084152], [4.076675, 1.265175, 3.695222], [1.546325, 4.357825, 4.084152], [4.357825, 4.076675, 3.695222], [-0.281178, 0.0, 5.834531], [3.092678, 2.8115, 5.834531], [0.0, 0.0, 0.0], [2.8115, 2.8115, 0.0], [0.0, 0.0, 3.889687], [2.8115, 2.8115, 3.889687], [2.8115, 0.0, 1.944844], [0.0, 2.8115, 1.944844], [2.8115, 0.0, 5.834531], [0.0, 2.8115, 5.834531]]}, "structure_after_relaxing_A": {"symbols": ["O", "O", "O", "O", "O", "O", "O", "O", "O", "O", "O", "O", "Ti", "Ge", "Ge", "Ti", "Ba", "Pb", "Ba", "Pb"], "cell": [[5.623, 0.0, 0.0], [0.0, 5.623, 0.0], [-3.1e-05, -9e-06, 7.735529]], "positions": [[1.413139, 1.437984, 7.735402], [4.209809, 1.437932, -4e-06], [1.41316, 4.18506, 7.735534], [4.209829, 4.185008, 0.000128], [7e-05, -9.2e-05, 1.966006], [2.811288, 2.811495, 1.901897], [1.373501, 1.398378, 3.867861], [4.249397, 1.398358, 3.867771], [1.373571, 4.224633, 3.867758], [4.249468, 4.224613, 3.867668], [5.622899, 8.3e-05, 5.769523], [2.81168, 2.811496, 5.833632], [0.0, 0.0, 0.0], [2.8115, 2.8115, 0.0], [-1.6e-05, -4e-06, 3.867765], [2.811484, 2.811496, 3.867765], [2.8115, 4e-05, 1.933807], [7.9e-05, 2.811697, 1.933894], [2.811469, -4.9e-05, 5.801722], [-0.00011, 2.811294, 5.801635]]}}, {"material": "SrSn₀.₅Ti₀.₅O₃", "is_an_ordered_model_of_an_alloy": true, "strains_along_the_cell_vectors_in_the_plane_percent": [0.0, 0.0], "principal_strains_in_the_plane_percent": [0.0, 0.0], "strain_along_the_growth_percent": -0.07, "mean_bonds_A": {"Sn–O": 2.05, "Ti–O": 1.96}, "mean_B_O_B_angles_degrees": {"in the plane": 165.6, "across the plane": 163.9}, "electronic_permittivity_r2scan": 4.54, "share_of_exact_exchange": 0.22, "orbitals_of_the_edges_r2scan": {"valence": {"O 2p": 0.996}, "conduction": {"O 2s": 0.089, "O 2p": 0.083, "Sn 5s": 0.169, "Ti 3d": 0.655}}, "gap_eV": {"r²SCAN": 3.652, "HSE06": 4.788, "dielectric-dependent hybrid": 5.251, "that hybrid with spin–orbit coupling": 5.251}, "structure_before_relaxing_A": {"symbols": ["O", "O", "O", "O", "O", "O", "O", "O", "O", "O", "O", "O", "Sn", "Ti", "Ti", "Sn", "Sr", "Sr", "Sr", "Sr"], "cell": [[5.623, 0.0, 0.0], [0.0, 5.623, 0.0], [0.0, 0.0, 7.953]], "positions": [[1.265175, 1.546325, -0.198803], [4.076675, 1.265175, 0.198803], [1.546325, 4.357825, -0.198803], [4.357825, 4.076675, 0.198803], [0.281181, 0.0, 1.98825], [2.530319, 2.8115, 1.98825], [1.265175, 1.546325, 4.175303], [4.076675, 1.265175, 3.777697], [1.546325, 4.357825, 4.175303], [4.357825, 4.076675, 3.777697], [-0.281181, 0.0, 5.96475], [3.092681, 2.8115, 5.96475], [0.0, 0.0, 0.0], [2.8115, 2.8115, 0.0], [0.0, 0.0, 3.9765], [2.8115, 2.8115, 3.9765], [2.8115, 0.0, 1.98825], [0.0, 2.8115, 1.98825], [2.8115, 0.0, 5.96475], [0.0, 2.8115, 5.96475]]}, "structure_after_relaxing_A": {"symbols": ["O", "O", "O", "O", "O", "O", "O", "O", "O", "O", "O", "O", "Sn", "Ti", "Ti", "Sn", "Sr", "Sr", "Sr", "Sr"], "cell": [[5.623, 0.0, 0.0], [0.0, 5.623, 0.0], [-0.008905, 0.0, 7.947456]], "positions": [[1.328224, 1.538531, 7.742741], [4.08254, 1.334478, 0.206767], [1.531555, 4.288522, 7.740688], [4.285872, 4.084469, 0.204715], [0.276612, 0.025645, 2.032455], [2.530435, 2.837145, 1.941273], [1.266588, 1.477022, 4.180495], [4.144176, 1.272969, 3.769013], [1.469919, 4.350031, 4.178443], [4.347508, 4.145978, 3.766961], [5.337483, -0.025645, 5.915001], [3.08366, 2.785855, 6.006182], [-0.0, 0.0, -0.0], [2.8115, 2.8115, 0.0], [-0.004452, 0.0, 3.973728], [2.807048, 2.8115, 3.973728], [2.825428, -0.067277, 1.986226], [-0.01838, 2.744223, 1.987502], [2.788667, 0.067277, 5.96123], [0.009476, 2.878777, 5.959953]]}}], "superlattice": {"thicknesses_A": {"Ba₀.₅Pb₀.₅Ti₀.₅Ge₀.₅O₃": 21.3, "SrSn₀.₅Ti₀.₅O₃": 25.8}, "atoms_held": [1, 3, 6, 8, 11, 14, 17, 20, 23, 26, 29, 31, 34, 36, 39, 42, 45, 48, 51, 53, 56, 59, 63, 66, 70, 73, 76, 79, 82, 85, 89, 92, 95, 98, 102, 105, 108, 111, 115, 118], "structure_before_relaxing_A": {"symbols": ["O", "O", "O", "O", "O", "O", "O", "O", "O", "O", "O", "O", "O", "O", "O", "O", "O", "O", "O", "O", "O", "O", "O", "O", "O", "O", "O", "O", "O", "O", "O", "O", "O", "Ti", "Ti", "Ti", "Ge", "Ge", "Ge", "Ge", "Ge", "Ti", "Ti", "Ti", "Ba", "Ba", "Ba", "Pb", "Pb", "Pb", "Ba", "Ba", "Pb", "Pb", "Pb", "O", "O", "O", "O", "O", "O", "O", "O", "O", "O", "O", "O", "O", "O", "O", "O", "O", "O", "O", "O", "O", "O", "O", "O", "O", "O", "O", "O", "O", "O", "O", "O", "O", "O", "O", "O", "O", "O", "O", "Sn", "Sn", "Sn", "Ti", "Ti", "Ti", "Ti", "Ti", "Ti", "Ti", "Sn", "Sn", "Sn", "Sr", "Sr", "Sr", "Sr", "Sr", "Sr", "Sr", "Sr", "Sr", "Sr", "Sr", "Sr", "Sr"], "cell": [[5.623, 0.0, 0.0], [0.0, 5.623, 0.0], [-0.029026, -2.5e-05, 47.101937]], "positions": [[1.384144, 1.437968, 47.10181], [1.413139, 1.437984, 7.735402], [1.413108, 1.437975, 15.470931], [4.209778, 1.437923, 7.735525], [4.209747, 1.437914, 15.471054], [1.413191, 4.185069, 5e-06], [1.41316, 4.18506, 7.735534], [1.413129, 4.185051, 15.471063], [4.209798, 4.184999, 7.735657], [4.209767, 4.18499, 15.471186], [7e-05, 5.622908, 1.966006], [3.9e-05, 5.622899, 9.701535], [8e-06, 5.62289, 17.437064], [2.811288, 2.811495, 1.901897], [2.811257, 2.811486, 9.637426], [2.811226, 2.811477, 17.372955], [1.373501, 1.398378, 3.867861], [1.37347, 1.398369, 11.60339], [1.373439, 1.39836, 19.338919], [4.249397, 1.398358, 3.867771], [4.249366, 1.398349, 11.6033], [4.249335, 1.39834, 19.338829], [1.373571, 4.224633, 3.867758], [1.37354, 4.224624, 11.603287], [1.373509, 4.224615, 19.338816], [4.249468, 4.224613, 3.867668], [4.249437, 4.224604, 11.603197], [4.249406, 4.224595, 19.338726], [-0.000101, 8.3e-05, 5.769523], [-0.000132, 7.4e-05, 13.505052], [2.81168, 2.811496, 5.833632], [2.811649, 2.811487, 13.569161], [2.811618, 2.811478, 21.30469], [0.0, -0.0, -0.0], [-3.1e-05, 5.622991, 7.735529], [-6.2e-05, 5.622982, 15.471058], [2.811469, 2.811491, 7.735529], [2.811438, 2.811482, 15.471058], [-1.6e-05, 5.622996, 3.867765], [-4.7e-05, 5.622987, 11.603294], [-7.8e-05, 5.622978, 19.338823], [2.811484, 2.811496, 3.867765], [2.811453, 2.811487, 11.603294], [2.811422, 2.811478, 19.338823], [2.8115, 4e-05, 1.933807], [2.811469, 3.1e-05, 9.669336], [2.811438, 2.2e-05, 17.404865], [7.9e-05, 2.811697, 1.933894], [4.8e-05, 2.811688, 9.669423], [1.7e-05, 2.811679, 17.404952], [2.811469, 5.622951, 5.801722], [2.811438, 5.622942, 13.537251], [-0.00011, 2.811294, 5.801635], [-0.000141, 2.811285, 13.537164], [-0.000172, 2.811276, 21.272693], [1.334817, 1.538506, 23.054854], [1.325912, 1.538506, 31.00231], [1.317007, 1.538506, 38.949766], [4.080228, 1.334453, 23.466336], [4.071323, 1.334453, 31.413792], [4.062418, 1.334453, 39.361248], [4.08254, 1.334478, 0.206767], [1.538148, 4.288497, 23.052801], [1.529243, 4.288497, 31.000257], [1.520338, 4.288497, 38.947713], [4.28356, 4.084444, 23.464284], [4.274655, 4.084444, 31.41174], [4.26575, 4.084444, 39.359196], [4.285872, 4.084469, 0.204715], [0.2743, 0.02562, 25.292024], [0.265395, 0.02562, 33.23948], [0.25649, 0.02562, 41.186936], [2.528123, 2.83712, 25.200842], [2.519218, 2.83712, 33.148298], [2.510313, 2.83712, 41.095754], [1.264276, 1.476997, 27.440064], [1.255371, 1.476997, 35.38752], [1.246466, 1.476997, 43.334976], [4.141864, 1.272944, 27.028582], [4.132959, 1.272944, 34.976038], [4.124054, 1.272944, 42.923494], [1.467607, 4.350006, 27.438012], [1.458702, 4.350006, 35.385468], [1.449797, 4.350006, 43.332924], [4.345196, 4.145953, 27.02653], [4.336291, 4.145953, 34.973986], [4.327386, 4.145953, 42.921442], [5.344076, 5.59733, 21.227114], [5.335171, 5.59733, 29.17457], [5.326266, 5.59733, 37.122026], [5.317361, 5.59733, 45.069482], [3.081348, 2.78583, 29.265751], [3.072443, 2.78583, 37.213207], [3.063538, 2.78583, 45.160663], [-0.002312, 5.622975, 23.259569], [-0.011217, 5.622975, 31.207025], [-0.020122, 5.622975, 39.154481], [2.809188, 2.811475, 23.259569], [2.800283, 2.811475, 31.207025], [2.791378, 2.811475, 39.154481], [2.8115, 2.8115, 0.0], [-0.006764, 5.622975, 27.233297], [-0.015669, 5.622975, 35.180753], [-0.024574, 5.622975, 43.128209], [2.804736, 2.811475, 27.233297], [2.795831, 2.811475, 35.180753], [2.786926, 2.811475, 43.128209], [2.823116, 5.555698, 25.245795], [2.814211, 5.555698, 33.193251], [2.805306, 5.555698, 41.140707], [5.602308, 2.744198, 25.247071], [5.593403, 2.744198, 33.194527], [5.584498, 2.744198, 41.141983], [2.79526, 0.067252, 21.273343], [2.786355, 0.067252, 29.220799], [2.77745, 0.067252, 37.168255], [2.768545, 0.067252, 45.115711], [0.007164, 2.878752, 29.219522], [-0.001741, 2.878752, 37.166978], [-0.010646, 2.878752, 45.114434]]}, "structure_after_relaxing_A": {"symbols": ["O", "O", "O", "O", "O", "O", "O", "O", "O", "O", "O", "O", "O", "O", "O", "O", "O", "O", "O", "O", "O", "O", "O", "O", "O", "O", "O", "O", "O", "O", "O", "O", "O", "Ti", "Ti", "Ti", "Ge", "Ge", "Ge", "Ge", "Ge", "Ti", "Ti", "Ti", "Ba", "Ba", "Ba", "Pb", "Pb", "Pb", "Ba", "Ba", "Pb", "Pb", "Pb", "O", "O", "O", "O", "O", "O", "O", "O", "O", "O", "O", "O", "O", "O", "O", "O", "O", "O", "O", "O", "O", "O", "O", "O", "O", "O", "O", "O", "O", "O", "O", "O", "O", "O", "O", "O", "O", "O", "O", "Sn", "Sn", "Sn", "Ti", "Ti", "Ti", "Ti", "Ti", "Ti", "Ti", "Sn", "Sn", "Sn", "Sr", "Sr", "Sr", "Sr", "Sr", "Sr", "Sr", "Sr", "Sr", "Sr", "Sr", "Sr", "Sr"], "cell": [[5.623, 0.0, 0.0], [0.0, 5.623, 0.0], [-0.029026, -2.5e-05, 47.101937]], "positions": [[1.393595, 1.368886, 46.933007], [1.413139, 1.437984, 7.735402], [1.389038, 1.400466, 15.459261], [4.209778, 1.437923, 7.735525], [4.197767, 1.414534, 15.47041], [1.455355, 4.192175, -0.171491], [1.41316, 4.18506, 7.735534], [1.40222, 4.149346, 15.470953], [4.209798, 4.184999, 7.735657], [4.202326, 4.166879, 15.47675], [0.056225, 5.577418, 1.959732], [3.9e-05, 5.622899, 9.701535], [0.011081, 5.587115, 17.446553], [2.834506, 2.810919, 1.937148], [2.811257, 2.811486, 9.637426], [2.722353, 2.789181, 17.357442], [1.402844, 1.391044, 3.878206], [1.37347, 1.398369, 11.60339], [1.352778, 1.351965, 19.440416], [4.29063, 1.398388, 3.846781], [4.249366, 1.398349, 11.6033], [4.210019, 1.363185, 19.320981], [1.414231, 4.223026, 3.881072], [1.37354, 4.224624, 11.603287], [1.330824, 4.234056, 19.415982], [4.30362, 4.229187, 3.840762], [4.249437, 4.224604, 11.603197], [4.199671, 4.223888, 19.307875], [0.003894, -0.001876, 5.766142], [-0.000132, 7.4e-05, 13.505052], [2.873701, 2.812585, 5.842822], [2.811649, 2.811487, 13.569161], [2.860317, 2.813243, 21.256935], [-0.035401, 0.111866, -0.068536], [-3.1e-05, 5.622991, 7.735529], [-0.001431, 5.687085, 15.468896], [2.811469, 2.811491, 7.735529], [2.849201, 2.842347, 15.475329], [-0.049396, 5.650067, 3.849749], [-4.7e-05, 5.622987, 11.603294], [0.039589, 5.629329, 19.352009], [2.648105, 2.812378, 3.866534], [2.811453, 2.811487, 11.603294], [3.003998, 2.793125, 19.372397], [2.790255, 0.03088, 1.898705], [2.811469, 3.1e-05, 9.669336], [2.814615, -0.000258, 17.413833], [-0.218529, 2.925043, 2.00319], [4.8e-05, 2.811688, 9.669423], [0.185348, 2.907218, 17.365063], [2.802156, 5.624322, 5.803425], [2.811438, 5.622942, 13.537251], [-0.151303, 2.821884, 5.817572], [-0.000141, 2.811285, 13.537164], [0.246172, 2.813649, 21.17509], [1.497516, 1.370535, 23.119645], [1.325912, 1.538506, 31.00231], [1.312465, 1.539898, 38.955293], [4.200143, 1.443786, 23.424817], [4.071323, 1.334453, 31.413792], [4.056189, 1.327225, 39.352181], [4.251286, 1.36803, -0.024309], [1.415046, 4.148122, 23.132598], [1.529243, 4.288497, 31.000257], [1.523464, 4.290038, 38.95404], [4.133097, 4.226136, 23.427226], [4.274655, 4.084444, 31.41174], [4.269362, 4.076854, 39.352693], [4.236874, 4.178316, -0.00289], [0.23422, 0.018866, 25.288625], [0.265395, 0.02562, 33.23948], [0.226373, 0.023466, 41.187599], [2.574206, 2.808055, 25.202675], [2.519218, 2.83712, 33.148298], [2.52976, 2.832057, 41.090849], [1.249157, 1.502385, 27.416378], [1.255371, 1.476997, 35.38752], [1.18817, 1.521463, 43.297324], [4.122409, 1.251732, 27.047911], [4.132959, 1.272944, 34.976038], [4.073525, 1.219577, 42.977041], [1.499601, 4.376261, 27.411033], [1.458702, 4.350006, 35.385468], [1.492951, 4.392861, 43.287563], [4.377605, 4.12004, 27.034741], [4.336291, 4.145953, 34.973986], [4.362743, 4.103164, 42.980231], [5.433796, 5.589548, 21.20411], [5.34778, 5.594145, 29.173018], [5.326266, 5.59733, 37.122026], [5.444053, 5.587667, 45.107773], [3.077808, 2.786952, 29.268174], [3.072443, 2.78583, 37.213207], [2.969522, 2.771566, 45.138168], [0.00629, 5.611649, 23.24467], [-0.011217, 5.622975, 31.207025], [-0.021753, 5.620271, 39.153394], [2.836408, 2.794763, 23.287845], [2.800283, 2.811475, 31.207025], [2.795829, 2.807797, 39.147075], [2.767997, 2.906257, -0.071814], [-0.011923, 5.632427, 27.224348], [-0.015669, 5.622975, 35.180753], [-0.007848, 5.619814, 43.136632], [2.814141, 2.818646, 27.238409], [2.795831, 2.811475, 35.180753], [2.777191, 2.804341, 43.113608], [2.808068, 5.595162, 25.233419], [2.814211, 5.555698, 33.193251], [2.803031, 5.546455, 41.140462], [5.627165, 2.784019, 25.213582], [5.593403, 2.744198, 33.194527], [5.585589, 2.737606, 41.14966], [2.830597, -0.02377, 21.271902], [2.787163, 0.073443, 29.218482], [2.77745, 0.067252, 37.168255], [2.786188, 0.061346, 45.123518], [0.01131, 2.887036, 29.212358], [-0.001741, 2.878752, 37.166978], [-0.045282, 2.883016, 45.165928]]}}, "run_times": ["r²SCAN relaxation of a strained layer in the DFT code, 4 runs (20 atoms): 23 to 81 s each on 16 vCPUs (AMD EPYC, Intel Xeon).", "r²SCAN bands and permittivity of a strained layer in the DFT code, 2 runs (20 atoms): 88 to 178 s each on 16 vCPUs (AMD EPYC, Intel Xeon).", "r²SCAN, HSE06, dielectric-dependent hybrid and spin–orbit levels of a strained layer in the DFT code, 2 runs (20 atoms): 140 to 250 s each on 16 vCPUs (AMD EPYC, Intel Xeon).", "r²SCAN relaxation of the superlattice (120 atoms): 237 s on 16 vCPUs (AMD EPYC)."]}